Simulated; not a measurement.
{"series": "The As–Ni system: Hall coefficients", "what_changes": "the structure, and the share of Ni where the formulas differ", "about": "These values are gathered from the members' own records, and the series may have further members that aren't given here. A pair of members is compared in the methods that have both. The methods disagree on it if two put it in opposite orders, each by more than any stated margin, and it's otherwise too close to tell if one is within that margin. Signs are counted likewise. A percentage is null where the mean size is within the margin. Agreement between methods doesn't show that they're right.", "quantities": [{"quantity": "the mean weak-field Hall coefficient at 295 K, for equal mean free paths, in 1e-10 m³/C", "methods_and_checks": ["Plane-wave PAW DFT, on perfect crystals at zero pressure, some of which may really be disordered, or stable only at another pressure or temperature. The main method is r²SCAN. Every method takes the main one's 0 K lattice. The transport is semiclassical, and the scattering isn't calculated: all states are assumed to have equal paths. The mean is a third of the Hall tensor's trace, and is negative for electrons. Our Hall coefficients missed their lab check, which was fixed beforehand for equal paths. In 15 nonmagnetic compounds at room temperature, two of them silicides and none an aluminide, the main method's differed from the measured ones by a median 59%, with one sign wrong, and 5 of 14 elements' signs were wrong too. For equal times the compounds' differed by 57%, with no sign wrong. With the phonons' own scattering they differed by 39%, with no sign wrong, in the 14 that gave a value. Most of the measurements are of films or were read off figures, and three doubtful ones were left out. Other studies of three of our worst misses, which we looked for only afterwards, differ from those used by up to tenfold and lie nearer to ours, so these figures may overstate our errors up to twofold."], "members": [{"member": "NiAs2 (Pa-3)", "r²SCAN": 16.5, "PBEsol": 8.71, "LAK": 34.6, "HSE06": 22.4, "r²SCAN with spin–orbit coupling": 17.3}, {"member": "NiAs2 (Pbca)", "note": "For a field along at least one axis, the Hall coefficient's sign depends on the scattering. In r²SCAN its bands' parts of the mean Hall coefficient for equal paths nearly cancel, so unequal scattering could change even its sign.", "r²SCAN": -4.75, "PBEsol": -5.31, "LAK": -0.58, "HSE06": 2.03, "r²SCAN with spin–orbit coupling": -3.81}, {"member": "NiAs2 (Pnnm)", "note": "The mean Hall coefficient's sign depends on the scattering: r²SCAN's for equal paths is the opposite of that for equal times, and so may be wrong.", "r²SCAN": -1.96, "PBEsol": -0.86, "LAK": -3.31, "HSE06": -3.13, "r²SCAN with spin–orbit coupling": -2.33}, {"member": "NiAs (P6_3/mmc)", "note": "In HSE06 the program warned of a possible lower state, with a gap or unpaired spins, though true metals can get that warning too. None was searched for. Its lattice has imaginary harmonic phonons at 295 K in PBEsol and RPBE, of up to 2.6i meV. Whether the real crystal keeps this structure wasn't calculated. The mean Hall coefficient's sign depends on the scattering: r²SCAN's for equal paths is the opposite of that for equal times, and so may be wrong. In r²SCAN its bands' parts of the mean Hall coefficient for equal paths nearly cancel, so unequal scattering could change even its sign.", "r²SCAN": -0.371, "PBEsol": -0.459, "LAK": -0.19, "HSE06": -0.134, "r²SCAN with spin–orbit coupling": -0.353}], "agreement": {"margin": 0.05, "all methods": {"on_each_member's_sign": {"agree": 3, "disagree": 1}, "on_each_pair's_order": {"agree": 4, "disagree": 2}}, "PBEsol against r²SCAN": {"on_each_member's_sign": {"agree": 4, "disagree": 0}, "on_each_pair's_order": {"agree": 6, "disagree": 0}, "mean_difference": -1.83, "mean_absolute_difference_as_percent_of_the_mean_size": 40.4, "mean_absolute_difference_in_changes_between_members_as_percent_of_their_mean_size": 41.5}, "LAK against r²SCAN": {"on_each_member's_sign": {"agree": 4, "disagree": 0}, "on_each_pair's_order": {"agree": 5, "disagree": 1}, "mean_difference": 5.28, "mean_absolute_difference_as_percent_of_the_mean_size": 100.9, "mean_absolute_difference_in_changes_between_members_as_percent_of_their_mean_size": 95.4}, "HSE06 against r²SCAN": {"on_each_member's_sign": {"agree": 3, "disagree": 1}, "on_each_pair's_order": {"agree": 4, "disagree": 2}, "mean_difference": 2.94, "mean_absolute_difference_as_percent_of_the_mean_size": 59.7, "mean_absolute_difference_in_changes_between_members_as_percent_of_their_mean_size": 45.2}, "r²SCAN with spin–orbit coupling against r²SCAN": {"on_each_member's_sign": {"agree": 4, "disagree": 0}, "on_each_pair's_order": {"agree": 6, "disagree": 0}, "mean_difference": 0.347, "mean_absolute_difference_as_percent_of_the_mean_size": 9.0, "mean_absolute_difference_in_changes_between_members_as_percent_of_their_mean_size": 7.2}}}, {"quantity": "the mean weak-field Hall coefficient at 295 K, for equal relaxation times, in 1e-10 m³/C", "methods_and_checks": ["Plane-wave PAW DFT, on perfect crystals at zero pressure, some of which may really be disordered, or stable only at another pressure or temperature. The main method is r²SCAN. Every method takes the main one's 0 K lattice. The transport is semiclassical, and the scattering isn't calculated: all states are assumed to have equal times. The mean is a third of the Hall tensor's trace, and is negative for electrons. Our Hall coefficients missed their lab check, which was fixed beforehand for equal paths. In 15 nonmagnetic compounds at room temperature, two of them silicides and none an aluminide, the main method's differed from the measured ones by a median 59%, with one sign wrong, and 5 of 14 elements' signs were wrong too. For equal times the compounds' differed by 57%, with no sign wrong. With the phonons' own scattering they differed by 39%, with no sign wrong, in the 14 that gave a value. Most of the measurements are of films or were read off figures, and three doubtful ones were left out. Other studies of three of our worst misses, which we looked for only afterwards, differ from those used by up to tenfold and lie nearer to ours, so these figures may overstate our errors up to twofold."], "members": [{"member": "NiAs2 (Pa-3)", "r²SCAN": 17.4, "PBEsol": 8.13, "LAK": 38.7, "HSE06": 22.1, "r²SCAN with spin–orbit coupling": 18.8}, {"member": "NiAs2 (Pbca)", "note": "For a field along at least one axis, the Hall coefficient's sign depends on the scattering. In r²SCAN its bands' parts of the mean Hall coefficient for equal paths nearly cancel, so unequal scattering could change even its sign.", "r²SCAN": -8.82, "PBEsol": -9.15, "LAK": -1.39, "HSE06": -0.822, "r²SCAN with spin–orbit coupling": -8.31}, {"member": "NiAs2 (Pnnm)", "note": "The mean Hall coefficient's sign depends on the scattering: r²SCAN's for equal paths is the opposite of that for equal times, and so may be wrong.", "r²SCAN": 0.778, "PBEsol": 0.819, "LAK": 0.807, "HSE06": 0.533, "r²SCAN with spin–orbit coupling": 0.103}, {"member": "NiAs (P6_3/mmc)", "note": "In HSE06 the program warned of a possible lower state, with a gap or unpaired spins, though true metals can get that warning too. None was searched for. Its lattice has imaginary harmonic phonons at 295 K in PBEsol and RPBE, of up to 2.6i meV. Whether the real crystal keeps this structure wasn't calculated. The mean Hall coefficient's sign depends on the scattering: r²SCAN's for equal paths is the opposite of that for equal times, and so may be wrong. In r²SCAN its bands' parts of the mean Hall coefficient for equal paths nearly cancel, so unequal scattering could change even its sign.", "r²SCAN": 0.204, "PBEsol": 0.02, "LAK": 0.432, "HSE06": 0.486, "r²SCAN with spin–orbit coupling": 0.21}], "agreement": {"margin": 0.05, "all methods": {"on_each_member's_sign": {"agree": 3, "disagree": 0, "too_close_to_tell": 1}, "on_each_pair's_order": {"agree": 5, "disagree": 1}}, "PBEsol against r²SCAN": {"on_each_member's_sign": {"agree": 3, "disagree": 0, "too_close_to_tell": 1}, "on_each_pair's_order": {"agree": 6, "disagree": 0}, "mean_difference": -2.44, "mean_absolute_difference_as_percent_of_the_mean_size": 36.1, "mean_absolute_difference_in_changes_between_members_as_percent_of_their_mean_size": 35.4}, "LAK against r²SCAN": {"on_each_member's_sign": {"agree": 4, "disagree": 0}, "on_each_pair's_order": {"agree": 6, "disagree": 0}, "mean_difference": 7.25, "mean_absolute_difference_as_percent_of_the_mean_size": 106.6, "mean_absolute_difference_in_changes_between_members_as_percent_of_their_mean_size": 89.6}, "HSE06 against r²SCAN": {"on_each_member's_sign": {"agree": 4, "disagree": 0}, "on_each_pair's_order": {"agree": 5, "disagree": 0, "too_close_to_tell": 1}, "mean_difference": 3.18, "mean_absolute_difference_as_percent_of_the_mean_size": 48.6, "mean_absolute_difference_in_changes_between_members_as_percent_of_their_mean_size": 36.8}, "r²SCAN with spin–orbit coupling against r²SCAN": {"on_each_member's_sign": {"agree": 4, "disagree": 0}, "on_each_pair's_order": {"agree": 5, "disagree": 1}, "mean_difference": 0.31, "mean_absolute_difference_as_percent_of_the_mean_size": 9.5, "mean_absolute_difference_in_changes_between_members_as_percent_of_their_mean_size": 8.5}}}, {"quantity": "the transverse magnetoresistance at 295 K, in 10 T and for a path of 10 nm, in %", "methods_and_checks": ["Plane-wave PAW DFT, on perfect crystals at zero pressure, some of which may really be disordered, or stable only at another pressure or temperature. The main method is r²SCAN. Every method takes the main one's 0 K lattice. The transport is semiclassical, and the scattering isn't calculated: all states are assumed to have equal paths. It's a mean over three axes at right angles, and has no lab check."], "members": [{"member": "NiAs2 (Pa-3)", "r²SCAN": 2.9, "PBEsol": 2.6, "LAK": 2.9, "HSE06": 2.7, "r²SCAN with spin–orbit coupling": 2.9}, {"member": "NiAs2 (Pbca)", "r²SCAN": 3.6, "PBEsol": 3.4, "LAK": 3.5, "HSE06": 3.9, "r²SCAN with spin–orbit coupling": 4.3}, {"member": "NiAs2 (Pnnm)", "r²SCAN": 1.0, "PBEsol": 0.98, "LAK": 0.91, "HSE06": 0.93, "r²SCAN with spin–orbit coupling": 1.8}, {"member": "NiAs (P6_3/mmc)", "note": "In HSE06 the program warned of a possible lower state, with a gap or unpaired spins, though true metals can get that warning too. None was searched for. Its lattice has imaginary harmonic phonons at 295 K in PBEsol and RPBE, of up to 2.6i meV. Whether the real crystal keeps this structure wasn't calculated.", "r²SCAN": 0.81, "PBEsol": 0.9, "LAK": 0.75, "HSE06": 0.74, "r²SCAN with spin–orbit coupling": 1.1}], "agreement": {"margin": 0.01, "all methods": {"on_each_member's_sign": {"agree": 4, "disagree": 0}, "on_each_pair's_order": {"agree": 6, "disagree": 0}}, "PBEsol against r²SCAN": {"on_each_member's_sign": {"agree": 4, "disagree": 0}, "on_each_pair's_order": {"agree": 6, "disagree": 0}, "mean_difference": -0.108, "mean_absolute_difference_as_percent_of_the_mean_size": 7.3, "mean_absolute_difference_in_changes_between_members_as_percent_of_their_mean_size": 13.1}, "LAK against r²SCAN": {"on_each_member's_sign": {"agree": 4, "disagree": 0}, "on_each_pair's_order": {"agree": 6, "disagree": 0}, "mean_difference": -0.0625, "mean_absolute_difference_as_percent_of_the_mean_size": 3.0, "mean_absolute_difference_in_changes_between_members_as_percent_of_their_mean_size": 3.2}, "HSE06 against r²SCAN": {"on_each_member's_sign": {"agree": 4, "disagree": 0}, "on_each_pair's_order": {"agree": 6, "disagree": 0}, "mean_difference": -0.01, "mean_absolute_difference_as_percent_of_the_mean_size": 7.7, "mean_absolute_difference_in_changes_between_members_as_percent_of_their_mean_size": 14.6}, "r²SCAN with spin–orbit coupling against r²SCAN": {"on_each_member's_sign": {"agree": 4, "disagree": 0}, "on_each_pair's_order": {"agree": 6, "disagree": 0}, "mean_difference": 0.447, "mean_absolute_difference_as_percent_of_the_mean_size": 21.5, "mean_absolute_difference_in_changes_between_members_as_percent_of_their_mean_size": 27.4}}}]}